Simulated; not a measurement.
{"formula": "SrRhPdBi2", "space_group": "P2_1/m", "property": "relaxed structure and formation energy", "method": {"name": "r²SCAN+rVV10", "program": "dft"}, "notes": ["A learned potential took the relaxation's first steps, and DFT finished it. No distortion of lower symmetry was looked for, except any that an order of spins or orbitals brings, so the crystal may be unstable against one.", "The values with spin–orbit coupling rest on a further run, with no atom moved. All the others leave it out. In our tests on four compounds of Pb, formation energies lay 0.12 eV per atom below measured enthalpies on average without the coupling, and 0.03 below with it.", "The hull is built from a list of measured and predicted phases of these elements, in the same method. Most of those were relaxed by a learned potential and then loosely by DFT, which in a few left the potential's cell as it was.", "In our tests the cohesive energies of 22 transition metals missed by 0.4 eV per atom on average, and a compound carries its elements' errors in proportion.", "Without spin–orbit coupling, which lowers free atoms of Tl, Pb, Bi and Po, the cohesive energy is too high.", "The states at the Fermi level are averaged over about 0.1 eV.", "A label such as Bi1 counts that element's sites, in the structure's order.", "Our list of phases has no other structure of this formula, so none was compared."], "values": {"formation_energy_eV_per_atom": -0.562, "energy_above_hull_meV_per_atom": 18, "cohesive_energy_eV_per_atom": 4.02, "band_gap_eV": 0.0, "states_at_fermi_level_per_eV_per_atom": 0.57, "unenhanced_sommerfeld_coefficient_mJ_per_K2_per_mol_of_atoms": 1.35, "density_g_per_cm3": 9.73, "volume_Å3_per_atom": 24.39, "magnetic_order": "none", "formation_energy_with_spin_orbit_eV_per_atom": -0.519, "band_gap_with_spin_orbit_eV": 0.0, "states_at_fermi_level_with_spin_orbit_per_eV_per_atom": 0.57, "dimensions_of_bonding": 3, "is_polar": false, "nearest_neighbours_Å": {"Rh–Bi": 2.66, "Pd–Bi": 2.73, "Sr–Pd": 3.22}, "neighbours": {"Sr": "4 Pd (1 at 3.22, 2 at 3.51 and 1 at 3.83 Å), 8 Bi at 3.57 to 3.72 Å and 4 Rh (2 at 3.67 and 2 at 3.74 Å) [1 more Bi at 3.85 Å]", "Rh": "5 Bi (1 at 2.66, 2 at 2.71 and 2 at 2.73 Å) and 4 Sr (2 at 3.67 and 2 at 3.74 Å)", "Pd": "4 Bi (1 at 2.73, 2 at 2.78 and 1 at 2.81 Å), 2 Pd at 3.03 Å and 4 Sr (1 at 3.22, 2 at 3.51 and 1 at 3.83 Å)", "Bi1": "1 Rh at 2.66 Å, 4 Pd (1 at 2.73, 2 at 2.78 and 1 at 2.81 Å) and 4 Sr (2 at 3.57 and 2 at 3.72 Å) [1 more Sr at 3.85 Å]", "Bi2": "4 Rh (2 at 2.71 and 2 at 2.73 Å), 4 Bi (2 at 3.41 and 2 at 3.44 Å) and 4 Sr (2 at 3.58, 1 at 3.61 and 1 at 3.64 Å)"}, "lowest_mixture_of_other_formulas": [{"formula": "SrPdBi", "space_group": "Pnma", "share_of_atoms": 0.6, "formation_energy_eV_per_atom": -0.833, "structure_is_by_analogy": true}, {"formula": "RhBi", "space_group": "P6_3/mmc", "share_of_atoms": 0.4, "formation_energy_eV_per_atom": -0.202, "structure_is_from": "the Materials Project"}], "energy_above_that_mixture_meV_per_atom": 18}, "structure": {"cell": {"a": 4.884, "b": 4.805, "c": 10.399, "beta": 92.03}, "sites": [["Sr", "2e", 0.2389, 0.25, 0.2438], ["Rh", "2e", 0.2615, 0.25, 0.6195], ["Pd", "2e", 0.8107, 0.25, 0.0013], ["Bi", "2e", 0.2924, 0.25, 0.8751], ["Bi", "2e", 0.7526, 0.25, 0.5015]], "relaxed_in": "r²SCAN+rVV10", "before_relaxation": {"source": "a calculated one from the Open Quantum Materials Database", "space_group": "P2_1/m", "cell": {"a": 4.937, "b": 4.837, "c": 10.566, "beta": 92.54}, "sites": [["Sr", "2e", 0.2369, 0.25, 0.244], ["Rh", "2e", 0.2644, 0.25, 0.6222], ["Pd", "2e", 0.8163, 0.25, 0.0009], ["Bi", "2e", 0.2982, 0.25, 0.8763], ["Bi", "2e", 0.7523, 0.25, 0.502]]}}, "notes_on_the_results": {"notes": ["The formation energy is relative to fcc Sr (ferromagnetic in r²SCAN+rVV10, unlike the real metal; the moments lower that metal by about 8 meV per Sr atom), fcc Rh, fcc Pd (ferromagnetic in r²SCAN+rVV10, unlike the real metal; the moments lower that metal by about 10 meV per Pd atom) and rhombohedral Bi.", "No lower state came from starting with parallel or opposed spins."], "on_the_method": {"known_error": "On compounds with a large volume per atom in our tests, it missed measured formation enthalpies by 0.06 eV per atom and volumes by 1.7% on average. Its competing phases and elements may have used any of our builds. Put on one zero, their energies agreed within 0.13 meV per atom in nine of ten, but about one magnetic run in fifty ended in another state."}}, "run_times": {"relaxation_and_ground_state": ["The learned potential PET-MAD, first guess at the structure, which DFT may not use (10 atoms): 9 s on 4 vCPUs (Intel Xeon).", "r²SCAN+rVV10 single point, 4 runs (10 atoms): from 15 s to 17 s (both of those: 144 k-points, light settings) on 4 vCPUs (AMD EPYC), summing to 65 s.", "r²SCAN+rVV10 single point, 9 runs: from 9 s (10 atoms, 144 k-points, spin-polarised, light settings) to 30 s (20 atoms, 72 k-points, spin-polarised, light settings) on 16 vCPUs (AMD EPYC), summing to 2.7 min.", "r²SCAN+rVV10 relaxation, 2 runs (10 atoms): 20 s (168 k-points, 5 steps) and 21 s (360 k-points, 4 steps) on 16 vCPUs (AMD EPYC).", "r²SCAN+rVV10 single point with band energies (10 atoms, 196 k-points, bands at 288 k-points): 17 s on 16 vCPUs (AMD EPYC).", "r²SCAN+rVV10 single point with density of states (10 atoms, 72 k-points, 576-point k-mesh for the density of states): 14 s on 16 vCPUs (AMD EPYC).", "r²SCAN+rVV10+SOC single point with density of states (10 atoms, 72 k-points, 576-point k-mesh for the density of states): 42 s on 16 vCPUs (AMD EPYC).", "Together these used 79 vCPU-minutes."]}}